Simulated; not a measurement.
{"formula": "La2ZnTiO6", "space_group": "P2_1/c", "property": "point defect", "of": {"defect": "Zn vacancy"}, "method": {"name": "HSE06 supercell at one k-point, with the atoms held where r²SCAN left them after a search in PBEsol, and corrected for its size", "program": "VASP 6.6.1, with our DFT code for the band gap and the permittivities, and pydefect 0.10.1 for the correction", "known_error": "This sort of defect wasn't checked systematically, but donors' levels deeper than 0.1 eV were 0.3 eV from measured ones on average, and anion vacancies' 0.5 eV."}, "notes": ["Charges from +4 to −2 were calculated, in a supercell of 80 atoms whose images lie 11.1 Å apart. There, at one mean-value k-point, away from Γ, VASP relaxed 42 defect structures with PBEsol, and then, with r²SCAN, the best at each charge that the defect held. A relaxation stops, often at its first step in the second functional, once it is predicted to gain under 4 meV more in the first or 8 meV in the second, and that gain is counted. One that runs out of steps may have up to 50 meV left. The size correction (after Kumagai and Oba) uses a static permittivity of 37 to 40 by axis.", "VASP then ran HSE06 on six of the defect's structures and on the perfect cell, with the atoms held. Those are the states that were stable in r²SCAN or might become so, and the hybrid hasn't tested any other charge. The valence-band top is the perfect cell's highest level, moved by r²SCAN's step from its k-point to the true top, and the gap of 4.7 eV is HSE06's by our DFT code.", "At a charge of 0 or above, the vacancy's holes can bond the anions around it in many ways. So further starting structures brought those anions together, or moved one towards the empty site. The most promising new structures, if any, were also relaxed in r²SCAN, and count where it finds them clearly lower. A still lower one isn't ruled out.", "In such a compound of Ti, HSE06's gap may be too wide as well as too narrow, and the levels' depths err with it.", "The remaining notes are on the crystal's structure and ground state.", "In a wide-gap oxide of Ti, V, Nb, Ta, Mo or W, the gap in r²SCAN is typically 0 to 15% below the measured edge of absorption, by our tests."], "caution": "Some of these results are doubtful; see the notes after them.", "values": {"host_band_gap_eV": 4.69, "stable_charges": null, "transition_levels": [{"charges": "+4/+2", "above_valence_band_eV": null, "below_conduction_band_eV": null}, {"charges": "+2/-2", "above_valence_band_eV": 0.81, "below_conduction_band_eV": 3.88}]}, "structure": {"cell": {"a": 5.568, "b": 5.629, "c": 9.651, "beta": 125.17}, "sites": [["La", "4e", 0.2572, 0.0387, 0.7492], ["Zn", "2a", 0, 0, 0], ["Ti", "2d", 0.5, 0, 0.5], ["O", "4e", 0.1773, 0.0205, 0.2588], ["O", "4e", 0.2628, 0.7023, 0.0421], ["O", "4e", 0.3433, 0.2192, 0.0446]], "relaxed_in": "r²SCAN", "starting_structure": "a measured one from the Crystallography Open Database"}, "ground_state": {"method": "r²SCAN", "program": "our DFT code", "energy_above_hull_meV_per_atom": 0, "magnetic_order": "none"}, "notes_on_the_results": {"notes": ["As the Fermi level rises through the gap, the defect's charge seems to go from +4 to +2, then −2. (+4/+2) isn't settled: at a charge of +3, its electron might trap itself in so polar a crystal, and no distortion that would trap it was calculated. Whatever that state's energy, the charges +4 and +2 cross 0.11 eV above the valence-band top and 4.58 eV below the conduction-band bottom. The charge of +2 may not be stable at all, since the state at a charge of +3 may lie lower. (+2/−2) lies 0.81 eV above the valence-band top and 3.88 eV below the conduction-band bottom. It takes more than one electron at once (negative U), and there the charge +1 lies 0.28 eV higher, 0 lies 0.41 eV higher and −1 lies 0.47 eV higher.", "Counting from the valence-band top, the study from r²SCAN's energies, in the same gap, has (+4/+2) unsettled at 0.18 eV; (+2/−2) at 0.76 eV.", "At a charge of −2, its 6 nearest O (at first 2.10 Å away) move about 0.1 Å outwards. At a charge of +2, one O atom nearby moves 1.8 Å towards the site, and then has 2 O at 1.47 Å. At a charge of +4, one O atom nearby moves 2.4 Å, into the empty site, and then has 3 O at 1.43 to 1.52 Å.", "At a charge of +4, HSE06 leaves a force of 1.7 eV/Å, net of any in the perfect cell, on an atom, so that state might gain up to some tenths of an eV by relaxing.", "At a charge of +4 it has in effect become O on Zn's site beside a vacancy of O. No barrier to that change was calculated, so a plain vacancy may persist, with other levels. Only the nearest neighbours are listed, so longer bonds may be left out."]}, "run_times": {"this_property": ["Our DFT code, r²SCAN single point (20 atoms, 36 k-points): 17 s on 4 vCPUs (AMD EPYC).", "Our DFT code, HSE06 single point with band energies (20 atoms, 24 k-points, bands at 5 k-points): 2.1 min on 16 vCPUs (AMD EPYC).", "Our DFT code, r²SCAN single point with band energies (20 atoms, 72 k-points, bands at 4 k-points): 25 s on 4 vCPUs (AMD EPYC).", "Our DFT code, r²SCAN DFPT Γ-point phonons, permittivity and Born charges with their ground state (20 atoms, 36 k-points, further k-points of its own for the field's response): 48 s on 16 vCPUs (AMD EPYC).", "pydefect, finite-size charge corrections, 47 runs: 2 to 4 s each on 4 vCPUs, summing to 1.7 min.", "Its runs, timed or not, include those on the perfect crystal, and the semilocal search for the defect's structures."]}}